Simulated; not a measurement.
{"material": "amorphous Nb₀.₆Ga₀.₄O₂.₁ on 4H-SiC", "family": "amorphous insulators on GaN and silicon carbide", "design": {"channel": "4H-SiC", "host": "Nb", "guest": "Ga", "share": 0.4, "nitrogen": 0}, "what": "one periodic stack of amorphous Nb₀.₆Ga₀.₄O₂.₁ and 4H-SiC(0001), with two interfaces", "formula": "Ga13Nb19C120H24O79Si120", "method": "Quenched from the melt with the learned potential PET-MAD, and partly relaxed in r²SCAN with the channel's inner planes held. The barriers use this stack's line-up, HSE06 edges for the channel, and dielectric-dependent PBE0 edges for the vibrating glass. The channel is two mirrored halves, whose backs are capped with hydrogen and face each other across a gap.", "check_against_measurements": {"summary": "Barriers for holes were compared with 18 photoemission values from three groups, mostly of simple oxides on GaN. A change of insulator within one group's values was 0.63 eV off, against 1.03 eV for predicting no change, but among the metal oxides alone it was hardly better than predicting no change. Barriers for electrons failed the same check (1.6 eV off, no better than no change), and oxynitrides, the interface's own dipole and the other properties are unchecked.", "properties": {"barrier for holes": {"bar": "missed, with an error in a change of 0.63 eV, where 0.5 was allowed and predicting no change gives 1.03", "least_change_taken_as_resolved": "0.65 eV"}}, "failed": {"barrier for electrons": "an error in a change of 1.63 eV, against a bar of 0.50 and 1.60 for predicting no change"}}, "known_limit": "Against 12 measured cases on GaN and SiC, ten of this method's conduction edges were within about 0.8 eV, as often high as low. MgO's was about 3 eV too low, and that of an oxide of Al and Ti 1.5 eV too high. So a change in the barrier for electrons between insulators was no better than predicting none.", "caveats": ["By our own rule, a cell is partly crystallised if its cations' strongest Bragg peak is over half a perfect crystal's. Glassy ones have 0.15 to 0.4 of it, and some lie between.", "The hybrid's gaps of these glasses can miss those of real films by about 2 eV either way. Silica's is 9.9 eV against a measured 8.9 (Afanas'ev and Stesmans, 2000), and MgO's barriers on GaN are 2.3 eV for holes and 0.1 for electrons, against a measured 1.2 and 2.8 (Supardan and colleagues, 2019)."], "quench_ps": 13.8, "partly_crystallised": false, "strongest_bragg_peak_of_the_cations": 0.444, "barriers_ev": {"electrons": 0.169, "holes": 2.246}, "r2scan_gap_at_one_k_point_ev": 1.543, "largest_force_left_ev_angstrom": 0.126, "structure_from_learned_potential": {"lattice_angstrom": [[9.228, 5.328, 0.0], [-9.228, 5.328, 0.0], [0.0, 0.0, 47.916]], "sites_fractional": [["Si", 0.9996, 0.5054, 0.5714], ["Si", 0.1679, 0.834, 0.574], ["Si", 0.0015, 0.0048, 0.5728], ["Si", 0.1625, 0.3346, 0.572], ["Si", 0.3333, 0.6704, 0.5729], ["Si", 0.3333, 0.1733, 0.5714], ["Si", 0.4998, 0.5041, 0.5721], ["Si", 0.668, 0.8361, 0.5723], ["Si", 0.5019, 0.007, 0.5718], ["Si", 0.6655, 0.3381, 0.5705], ["Si", 0.8327, 0.6693, 0.5723], ["Si", 0.8313, 0.1728, 0.5725], ["C", 0.1672, 0.6696, 0.5587], ["C", 0.3324, 0.0034, 0.5598], ["C", 0.166, 0.1705, 0.5585], ["C", 0.3316, 0.5018, 0.5596], ["C", 0.501, 0.8376, 0.5596], ["C", 0.4994, 0.3377, 0.5582], ["C", 0.6667, 0.6693, 0.5587], ["C", 0.8337, 0.0052, 0.5598], ["C", 0.6671, 0.1716, 0.5581], ["C", 0.8333, 0.5041, 0.5585], ["C", 0.001, 0.8361, 0.56], ["C", 0.9986, 0.3372, 0.5589], ["Si", 0.1668, 0.6673, 0.5196], ["Si", 0.3327, 0.0002, 0.5199], ["Si", 0.1664, 0.1673, 0.5194], ["Si", 0.3328, 0.5001, 0.5199], ["Si", 0.5001, 0.834, 0.5199], ["Si", 0.4997, 0.3341, 0.5192], ["Si", 0.6668, 0.6671, 0.5195], ["Si", 0.8333, 0.0009, 0.52], ["Si", 0.6669, 0.1673, 0.5192], ["Si", 0.8335, 0.5009, 0.5193], ["Si", 0.0003, 0.8337, 0.5202], ["Si", 0.9998, 0.3339, 0.5195], ["C", 0.1667, 0.5, 0.5064], ["C", 0.3333, 0.8333, 0.5064], ["C", 0.1667, 1.0, 0.5064], ["C", 0.3333, 0.3333, 0.5064], ["C", 0.5, 0.6667, 0.5064], ["C", 0.5, 0.1667, 0.5064], ["C", 0.6667, 0.5, 0.5064], ["C", 0.8333, 0.8333, 0.5064], ["C", 0.6667, 1.0, 0.5064], ["C", 0.8333, 0.3333, 0.5064], ["C", 0.0, 0.6667, 0.5064], ["C", 0.0, 0.1667, 0.5064], ["Si", 0.1667, 0.5, 0.4668], ["Si", 0.3333, 0.8333, 0.4668], ["Si", 0.1667, 1.0, 0.4668], ["Si", 0.3333, 0.3333, 0.4668], ["Si", 0.5, 0.6667, 0.4668], ["Si", 0.5, 0.1667, 0.4668], ["Si", 0.6667, 0.5, 0.4668], ["Si", 0.8333, 0.8333, 0.4668], ["Si", 0.6667, 1.0, 0.4668], ["Si", 0.8333, 0.3333, 0.4668], ["Si", 0.0, 0.6667, 0.4668], ["Si", 0.0, 0.1667, 0.4668], ["C", 0.1667, 0.6667, 0.4537], ["C", 0.3333, 0.0, 0.4537], ["C", 0.1667, 0.1667, 0.4537], ["C", 0.3333, 0.5, 0.4537], ["C", 0.5, 0.8333, 0.4537], ["C", 0.5, 0.3333, 0.4537], ["C", 0.6667, 0.6667, 0.4537], ["C", 0.8333, 0.0, 0.4537], ["C", 0.6667, 0.1667, 0.4537], ["C", 0.8333, 0.5, 0.4537], ["C", 0.0, 0.8333, 0.4537], ["C", 0.0, 0.3333, 0.4537], ["Si", 0.1667, 0.6667, 0.4143], ["Si", 0.3333, 0.0, 0.4143], ["Si", 0.1667, 0.1667, 0.4143], ["Si", 0.3333, 0.5, 0.4143], ["Si", 0.5, 0.8333, 0.4143], ["Si", 0.5, 0.3333, 0.4143], ["Si", 0.6667, 0.6667, 0.4143], ["Si", 0.8333, 0.0, 0.4143], ["Si", 0.6667, 0.1667, 0.4143], ["Si", 0.8333, 0.5, 0.4143], ["Si", 0.0, 0.8333, 0.4143], ["Si", 0.0, 0.3333, 0.4143], ["C", 1.0, 0.5, 0.4013], ["C", 0.1667, 0.8333, 0.4013], ["C", 0.0, 0.0, 0.4013], ["C", 0.1667, 0.3333, 0.4013], ["C", 0.3333, 0.6667, 0.4013], ["C", 0.3333, 0.1667, 0.4013], ["C", 0.5, 0.5, 0.4013], ["C", 0.6667, 0.8333, 0.4013], ["C", 0.5, 1.0, 0.4013], ["C", 0.6667, 0.3333, 0.4013], ["C", 0.8333, 0.6667, 0.4013], ["C", 0.8333, 0.1667, 0.4013], ["Si", 1.0, 0.5, 0.3617], ["Si", 0.1667, 0.8333, 0.3617], ["Si", 0.0, 0.0, 0.3617], ["Si", 0.1667, 0.3333, 0.3617], ["Si", 0.3333, 0.6667, 0.3617], ["Si", 0.3333, 0.1667, 0.3617], ["Si", 0.5, 0.5, 0.3617], ["Si", 0.6667, 0.8333, 0.3617], ["Si", 0.5, 1.0, 0.3617], ["Si", 0.6667, 0.3333, 0.3617], ["Si", 0.8333, 0.6667, 0.3617], ["Si", 0.8333, 0.1667, 0.3617], ["C", 0.1667, 0.6667, 0.3486], ["C", 0.3333, 0.0, 0.3486], ["C", 0.1667, 0.1667, 0.3486], ["C", 0.3333, 0.5, 0.3486], ["C", 0.5, 0.8333, 0.3486], ["C", 0.5, 0.3333, 0.3486], ["C", 0.6667, 0.6667, 0.3486], ["C", 0.8333, 0.0, 0.3486], ["C", 0.6667, 0.1667, 0.3486], ["C", 0.8333, 0.5, 0.3486], ["C", 0.0, 0.8333, 0.3486], ["C", 0.0, 0.3333, 0.3486], ["H", 0.1667, 0.6667, 0.3262], ["H", 0.3333, 0.0, 0.3262], ["H", 0.1667, 0.1667, 0.3262], ["H", 0.3333, 0.5, 0.3262], ["H", 0.5, 0.8333, 0.3262], ["H", 0.5, 0.3333, 0.3262], ["H", 0.6667, 0.6667, 0.3262], ["H", 0.8333, 0.0, 0.3262], ["H", 0.6667, 0.1667, 0.3262], ["H", 0.8333, 0.5, 0.3262], ["H", 0.0, 0.8333, 0.3262], ["H", 0.0, 0.3333, 0.3262], ["Si", 0.0005, 0.5042, 0.9989], ["Si", 0.1703, 0.8355, 0.0007], ["Si", 0.0019, 0.0076, 0.0004], ["Si", 0.1724, 0.337, 0.9999], ["Si", 0.3355, 0.6691, 0.0012], ["Si", 0.3325, 0.1669, 0.0006], ["Si", 0.5038, 0.5053, 0.0003], ["Si", 0.6715, 0.8374, 0.9997], ["Si", 0.5016, 0.0021, 0.0002], ["Si", 0.6646, 0.3282, 0.9985], ["Si", 0.832, 0.6675, 0.0001], ["Si", 0.8299, 0.1676, 0.9994], ["C", 0.1673, 0.6675, 0.0136], ["C", 0.3347, 0.0018, 0.0134], ["C", 0.1682, 0.1698, 0.0139], ["C", 0.3362, 0.503, 0.0135], ["C", 0.5026, 0.835, 0.0127], ["C", 0.501, 0.3353, 0.012], ["C", 0.6684, 0.67, 0.0137], ["C", 0.8347, 0.004, 0.0133], ["C", 0.6669, 0.1673, 0.0138], ["C", 0.8322, 0.4992, 0.0119], ["C", 0.0015, 0.8369, 0.0119], ["C", 0.0013, 0.3358, 0.0111], ["Si", 0.1665, 0.6664, 0.0527], ["Si", 0.3337, 0.0004, 0.0527], ["Si", 0.1668, 0.1672, 0.0529], ["Si", 0.3338, 0.5004, 0.0527], ["Si", 0.5007, 0.8337, 0.0524], ["Si", 0.5005, 0.3337, 0.0521], ["Si", 0.6668, 0.6673, 0.0527], ["Si", 0.8333, 0.0008, 0.0525], ["Si", 0.6668, 0.1669, 0.0526], ["Si", 0.8329, 0.4993, 0.052], ["Si", 0.0002, 0.8341, 0.0522], ["Si", 0.0, 0.3338, 0.0518], ["C", 0.1667, 0.5, 0.0656], ["C", 0.3333, 0.8333, 0.0656], ["C", 0.1667, 1.0, 0.0656], ["C", 0.3333, 0.3333, 0.0656], ["C", 0.5, 0.6667, 0.0656], ["C", 0.5, 0.1667, 0.0656], ["C", 0.6667, 0.5, 0.0656], ["C", 0.8333, 0.8333, 0.0656], ["C", 0.6667, 1.0, 0.0656], ["C", 0.8333, 0.3333, 0.0656], ["C", 0.0, 0.6667, 0.0656], ["C", 0.0, 0.1667, 0.0656], ["Si", 0.1667, 0.5, 0.1051], ["Si", 0.3333, 0.8333, 0.1051], ["Si", 0.1667, 1.0, 0.1051], ["Si", 0.3333, 0.3333, 0.1051], ["Si", 0.5, 0.6667, 0.1051], ["Si", 0.5, 0.1667, 0.1051], ["Si", 0.6667, 0.5, 0.1051], ["Si", 0.8333, 0.8333, 0.1051], ["Si", 0.6667, 1.0, 0.1051], ["Si", 0.8333, 0.3333, 0.1051], ["Si", 0.0, 0.6667, 0.1051], ["Si", 0.0, 0.1667, 0.1051], ["C", 0.1667, 0.6667, 0.1183], ["C", 0.3333, 0.0, 0.1183], ["C", 0.1667, 0.1667, 0.1183], ["C", 0.3333, 0.5, 0.1183], ["C", 0.5, 0.8333, 0.1183], ["C", 0.5, 0.3333, 0.1183], ["C", 0.6667, 0.6667, 0.1183], ["C", 0.8333, 0.0, 0.1183], ["C", 0.6667, 0.1667, 0.1183], ["C", 0.8333, 0.5, 0.1183], ["C", 0.0, 0.8333, 0.1183], ["C", 0.0, 0.3333, 0.1183], ["Si", 0.1667, 0.6667, 0.1577], ["Si", 0.3333, 0.0, 0.1577], ["Si", 0.1667, 0.1667, 0.1577], ["Si", 0.3333, 0.5, 0.1577], ["Si", 0.5, 0.8333, 0.1577], ["Si", 0.5, 0.3333, 0.1577], ["Si", 0.6667, 0.6667, 0.1577], ["Si", 0.8333, 0.0, 0.1577], ["Si", 0.6667, 0.1667, 0.1577], ["Si", 0.8333, 0.5, 0.1577], ["Si", 0.0, 0.8333, 0.1577], ["Si", 0.0, 0.3333, 0.1577], ["C", 1.0, 0.5, 0.1707], ["C", 0.1667, 0.8333, 0.1707], ["C", 0.0, 0.0, 0.1707], ["C", 0.1667, 0.3333, 0.1707], ["C", 0.3333, 0.6667, 0.1707], ["C", 0.3333, 0.1667, 0.1707], ["C", 0.5, 0.5, 0.1707], ["C", 0.6667, 0.8333, 0.1707], ["C", 0.5, 1.0, 0.1707], ["C", 0.6667, 0.3333, 0.1707], ["C", 0.8333, 0.6667, 0.1707], ["C", 0.8333, 0.1667, 0.1707], ["Si", 1.0, 0.5, 0.2102], ["Si", 0.1667, 0.8333, 0.2102], ["Si", 0.0, 0.0, 0.2102], ["Si", 0.1667, 0.3333, 0.2102], ["Si", 0.3333, 0.6667, 0.2102], ["Si", 0.3333, 0.1667, 0.2102], ["Si", 0.5, 0.5, 0.2102], ["Si", 0.6667, 0.8333, 0.2102], ["Si", 0.5, 1.0, 0.2102], ["Si", 0.6667, 0.3333, 0.2102], ["Si", 0.8333, 0.6667, 0.2102], ["Si", 0.8333, 0.1667, 0.2102], ["C", 0.1667, 0.6667, 0.2234], ["C", 0.3333, 0.0, 0.2234], ["C", 0.1667, 0.1667, 0.2234], ["C", 0.3333, 0.5, 0.2234], ["C", 0.5, 0.8333, 0.2234], ["C", 0.5, 0.3333, 0.2234], ["C", 0.6667, 0.6667, 0.2234], ["C", 0.8333, 0.0, 0.2234], ["C", 0.6667, 0.1667, 0.2234], ["C", 0.8333, 0.5, 0.2234], ["C", 0.0, 0.8333, 0.2234], ["C", 0.0, 0.3333, 0.2234], ["H", 0.1667, 0.6667, 0.2457], ["H", 0.3333, 0.0, 0.2457], ["H", 0.1667, 0.1667, 0.2457], ["H", 0.3333, 0.5, 0.2457], ["H", 0.5, 0.8333, 0.2457], ["H", 0.5, 0.3333, 0.2457], ["H", 0.6667, 0.6667, 0.2457], ["H", 0.8333, 0.0, 0.2457], ["H", 0.6667, 0.1667, 0.2457], ["H", 0.8333, 0.5, 0.2457], ["H", 0.0, 0.8333, 0.2457], ["H", 0.0, 0.3333, 0.2457], ["O", 0.8455, 0.8655, 0.9229], ["O", 0.0985, 0.1173, 0.8678], ["O", 0.9977, 0.5102, 0.6061], ["O", 0.9965, 0.1943, 0.6563], ["Nb", 0.624, 0.1465, 0.9369], ["O", 0.5047, 0.5085, 0.6064], ["O", 0.515, 0.2281, 0.6504], ["O", 0.3137, 0.3455, 0.7706], ["Nb", 0.3495, 0.5004, 0.9373], ["Nb", 0.8998, 0.0981, 0.6923], ["Nb", 0.3569, 0.9046, 0.8834], ["O", 0.6012, 0.9045, 0.7761], ["O", 0.1899, 0.4306, 0.8698], ["Ga", 0.5381, 0.737, 0.7948], ["Nb", 0.5098, 0.8511, 0.6765], ["O", 0.3465, 0.032, 0.8605], ["O", 0.0194, 0.0109, 0.8093], ["O", 0.5203, 0.0344, 0.6055], ["O", 0.193, 0.7627, 0.9098], ["O", 0.0967, 0.117, 0.7054], ["O", 0.1474, 0.012, 0.6557], ["O", 0.6929, 0.8455, 0.9656], ["O", 0.7227, 0.5721, 0.9121], ["O", 0.837, 0.9541, 0.7302], ["Ga", 0.1633, 0.1512, 0.6268], ["O", 0.6534, 0.2997, 0.965], ["O", 0.0124, 0.1586, 0.9177], ["O", 0.9111, 0.7934, 0.7636], ["O", 0.8236, 0.6598, 0.6067], ["O", 0.5048, 0.0057, 0.9666], ["O", 0.5106, 0.5264, 0.966], ["O", 0.5154, 0.6498, 0.9211], ["Nb", 0.9819, 0.9463, 0.8868], ["O", 0.1377, 0.5126, 0.6494], ["O", 0.8273, 0.1952, 0.6068], ["O", 0.4983, 0.826, 0.7146], ["O", 0.6668, 0.519, 0.6482], ["O", 0.6478, 0.2071, 0.8352], ["O", 0.1993, 0.3432, 0.966], ["Nb", 0.1436, 0.8559, 0.6728], ["O", 0.5274, 0.3644, 0.8666], ["O", 0.6065, 0.4133, 0.761], ["Ga", 0.8462, 0.5388, 0.6338], ["Ga", 0.012, 0.6577, 0.8528], ["O", 0.6876, 0.2885, 0.9102], ["O", 0.2032, 0.527, 0.9232], ["O", 0.8575, 0.4877, 0.8663], ["Nb", 0.0024, 0.3447, 0.634], ["O", 0.7106, 0.0414, 0.9183], ["O", 0.6575, 0.3416, 0.6048], ["O", 0.6766, 0.8257, 0.6061], ["Nb", 0.1726, 0.6719, 0.9433], ["O", 0.1477, 0.0043, 0.9168], ["O", 0.1756, 0.8227, 0.6077], ["Ga", 0.8416, 0.0238, 0.943], ["O", 0.3718, 0.6281, 0.8144], ["O", 0.8683, 0.2077, 0.8684], ["O", 0.3232, 0.0495, 0.6951], ["Nb", 0.2004, 0.521, 0.8362], ["O", 0.8082, 0.9189, 0.8717], ["Ga", 0.0515, 0.2507, 0.8813], ["Nb", 0.0101, 0.9411, 0.7366], ["O", 0.0071, 0.0368, 0.9661], ["O", 0.8335, 0.8162, 0.6557], ["O", 0.0583, 0.8388, 0.7089], ["O", 0.3281, 0.6622, 0.9661], ["O", 0.8297, 0.3558, 0.6468], ["O", 0.7206, 0.9453, 0.6828], ["Nb", 0.1822, 0.154, 0.9387], ["O", 0.3058, 0.2921, 0.6529], ["O", 0.3515, 0.1934, 0.816], ["O", 0.3342, 0.1965, 0.6055], ["O", 0.8173, 0.6646, 0.9663], ["O", 0.3162, 0.3295, 0.9194], ["Nb", 0.8934, 0.8136, 0.8028], ["O", 0.522, 0.7055, 0.6581], ["O", 0.8114, 0.1567, 0.965], ["O", 0.1372, 0.3182, 0.6068], ["Ga", 0.2016, 0.6883, 0.6285], ["O", 0.0108, 0.5266, 0.9642], ["Nb", 0.2894, 0.1957, 0.6883], ["O", 0.3018, 0.8132, 0.6636], ["Ga", 0.6305, 0.8523, 0.7423], ["O", 0.8743, 0.229, 0.707], ["O", 0.0071, 0.4515, 0.826], ["O", 0.1432, 0.0702, 0.7602], ["Ga", 0.4896, 0.3613, 0.6295], ["O", 0.311, 0.1549, 0.9666], ["Ga", 0.7173, 0.0213, 0.8791], ["Nb", 0.2033, 0.1973, 0.7992], ["O", 0.0135, 0.0167, 0.6064], ["O", 0.4491, 0.0265, 0.9141], ["Ga", 0.8306, 0.328, 0.8448], ["O", 0.59, 0.0382, 0.6596], ["O", 0.1706, 0.3263, 0.8176], ["O", 0.1799, 0.8225, 0.9666], ["O", 0.7016, 0.7461, 0.8108], ["Ga", 0.4855, 0.2143, 0.844], ["Nb", 0.6363, 0.1781, 0.6329], ["Nb", 0.4769, 0.4477, 0.7485], ["O", 0.3323, 0.6717, 0.6065], ["Ga", 0.6862, 0.4275, 0.887], ["O", 0.203, 0.6952, 0.8543], ["Nb", 0.6834, 0.7057, 0.6361], ["Nb", 0.7019, 0.684, 0.9375], ["O", 0.409, 0.3539, 0.7113], ["O", 0.5226, 0.9065, 0.8716], ["O", 0.5499, 0.6531, 0.7553], ["O", 0.0068, 0.8041, 0.8723], ["O", 0.0119, 0.6847, 0.6547], ["O", 0.9589, 0.7041, 0.8193]]}, "structure_after_r2scan": {"lattice_angstrom": [[9.228, 5.328, 0.0], [-9.228, 5.328, 0.0], [0.0, 0.0, 47.916]], "sites_fractional": [["Si", 0.9977, 0.501, 0.5709], ["Si", 0.1663, 0.8299, 0.5737], ["Si", 0.0003, 0.0009, 0.5724], ["Si", 0.1608, 0.3305, 0.572], ["Si", 0.3315, 0.666, 0.5727], ["Si", 0.3331, 0.1694, 0.5709], ["Si", 0.498, 0.4998, 0.5722], ["Si", 0.667, 0.8321, 0.5722], ["Si", 0.5001, 0.0037, 0.5709], ["Si", 0.6661, 0.3354, 0.5707], ["Si", 0.8315, 0.6669, 0.5719], ["Si", 0.8296, 0.1677, 0.5721], ["C", 0.1656, 0.6658, 0.5586], ["C", 0.3305, 0.9997, 0.5594], ["C", 0.1654, 0.1674, 0.5585], ["C", 0.3305, 0.4981, 0.5597], ["C", 0.4999, 0.8342, 0.5598], ["C", 0.4997, 0.3347, 0.5584], ["C", 0.6649, 0.6658, 0.5587], ["C", 0.8326, 0.0013, 0.5597], ["C", 0.6663, 0.1689, 0.5579], ["C", 0.8325, 0.5016, 0.5584], ["C", 0.9999, 0.8331, 0.5599], ["C", 0.9971, 0.3335, 0.5588], ["Si", 0.1664, 0.6666, 0.5195], ["Si", 0.3322, 0.9994, 0.5197], ["Si", 0.1663, 0.1668, 0.5193], ["Si", 0.3326, 0.4994, 0.5199], ["Si", 0.5, 0.8333, 0.5199], ["Si", 0.4999, 0.3337, 0.5192], ["Si", 0.6663, 0.6663, 0.5195], ["Si", 0.8331, 0.0002, 0.5199], ["Si", 0.6669, 0.1671, 0.519], ["Si", 0.8333, 0.5005, 0.5192], ["Si", 0.0002, 0.8332, 0.52], ["Si", 0.9996, 0.3333, 0.5194], ["C", 0.1667, 0.5, 0.5064], ["C", 0.3333, 0.8333, 0.5064], ["C", 0.1667, 1.0, 0.5064], ["C", 0.3333, 0.3333, 0.5064], ["C", 0.5, 0.6667, 0.5064], ["C", 0.5, 0.1667, 0.5064], ["C", 0.6667, 0.5, 0.5064], ["C", 0.8333, 0.8333, 0.5064], ["C", 0.6667, 1.0, 0.5064], ["C", 0.8333, 0.3333, 0.5064], ["C", 0.0, 0.6667, 0.5064], ["C", 0.0, 0.1667, 0.5064], ["Si", 0.1667, 0.5, 0.4668], ["Si", 0.3333, 0.8333, 0.4668], ["Si", 0.1667, 1.0, 0.4668], ["Si", 0.3333, 0.3333, 0.4668], ["Si", 0.5, 0.6667, 0.4668], ["Si", 0.5, 0.1667, 0.4668], ["Si", 0.6667, 0.5, 0.4668], ["Si", 0.8333, 0.8333, 0.4668], ["Si", 0.6667, 1.0, 0.4668], ["Si", 0.8333, 0.3333, 0.4668], ["Si", 0.0, 0.6667, 0.4668], ["Si", 0.0, 0.1667, 0.4668], ["C", 0.1667, 0.6667, 0.4537], ["C", 0.3333, 0.0, 0.4537], ["C", 0.1667, 0.1667, 0.4537], ["C", 0.3333, 0.5, 0.4537], ["C", 0.5, 0.8333, 0.4537], ["C", 0.5, 0.3333, 0.4537], ["C", 0.6667, 0.6667, 0.4537], ["C", 0.8333, 0.0, 0.4537], ["C", 0.6667, 0.1667, 0.4537], ["C", 0.8333, 0.5, 0.4537], ["C", 0.0, 0.8333, 0.4537], ["C", 0.0, 0.3333, 0.4537], ["Si", 0.1667, 0.6667, 0.4143], ["Si", 0.3333, 0.0, 0.4143], ["Si", 0.1667, 0.1667, 0.4143], ["Si", 0.3333, 0.5, 0.4143], ["Si", 0.5, 0.8333, 0.4143], ["Si", 0.5, 0.3333, 0.4143], ["Si", 0.6667, 0.6667, 0.4143], ["Si", 0.8333, 0.0, 0.4143], ["Si", 0.6667, 0.1667, 0.4143], ["Si", 0.8333, 0.5, 0.4143], ["Si", 0.0, 0.8333, 0.4143], ["Si", 0.0, 0.3333, 0.4143], ["C", 1.0, 0.5, 0.4013], ["C", 0.1667, 0.8333, 0.4013], ["C", 0.0, 0.0, 0.4013], ["C", 0.1667, 0.3333, 0.4013], ["C", 0.3333, 0.6667, 0.4013], ["C", 0.3333, 0.1667, 0.4013], ["C", 0.5, 0.5, 0.4013], ["C", 0.6667, 0.8333, 0.4013], ["C", 0.5, 1.0, 0.4013], ["C", 0.6667, 0.3333, 0.4013], ["C", 0.8333, 0.6667, 0.4013], ["C", 0.8333, 0.1667, 0.4013], ["Si", 1.0, 0.5, 0.3617], ["Si", 0.1667, 0.8333, 0.3617], ["Si", 0.0, 0.0, 0.3617], ["Si", 0.1667, 0.3333, 0.3617], ["Si", 0.3333, 0.6667, 0.3617], ["Si", 0.3333, 0.1667, 0.3617], ["Si", 0.5, 0.5, 0.3617], ["Si", 0.6667, 0.8333, 0.3617], ["Si", 0.5, 1.0, 0.3617], ["Si", 0.6667, 0.3333, 0.3617], ["Si", 0.8333, 0.6667, 0.3617], ["Si", 0.8333, 0.1667, 0.3617], ["C", 0.1667, 0.6667, 0.3486], ["C", 0.3333, 0.0, 0.3486], ["C", 0.1667, 0.1667, 0.3486], ["C", 0.3333, 0.5, 0.3486], ["C", 0.5, 0.8333, 0.3486], ["C", 0.5, 0.3333, 0.3486], ["C", 0.6667, 0.6667, 0.3486], ["C", 0.8333, 0.0, 0.3486], ["C", 0.6667, 0.1667, 0.3486], ["C", 0.8333, 0.5, 0.3486], ["C", 0.0, 0.8333, 0.3486], ["C", 0.0, 0.3333, 0.3486], ["H", 0.1667, 0.6667, 0.3262], ["H", 0.3333, 0.0, 0.3262], ["H", 0.1667, 0.1667, 0.3262], ["H", 0.3333, 0.5, 0.3262], ["H", 0.5, 0.8333, 0.3262], ["H", 0.5, 0.3333, 0.3262], ["H", 0.6667, 0.6667, 0.3262], ["H", 0.8333, 0.0, 0.3262], ["H", 0.6667, 0.1667, 0.3262], ["H", 0.8333, 0.5, 0.3262], ["H", 0.0, 0.8333, 0.3262], ["H", 0.0, 0.3333, 0.3262], ["Si", 0.9996, 0.5004, 0.9995], ["Si", 0.1696, 0.8319, 0.0005], ["Si", 0.0016, 0.0041, 0.0005], ["Si", 0.172, 0.3336, 0.9999], ["Si", 0.3349, 0.6661, 0.0012], ["Si", 0.331, 0.1631, 0.0005], ["Si", 0.5029, 0.5019, 0.0003], ["Si", 0.671, 0.8337, 0.9996], ["Si", 0.5016, 0.0, 0.0002], ["Si", 0.6657, 0.3269, 0.9993], ["Si", 0.8306, 0.6633, 0.0001], ["Si", 0.8303, 0.1648, 0.9997], ["C", 0.167, 0.6647, 0.0137], ["C", 0.3341, 0.9989, 0.0133], ["C", 0.1677, 0.1669, 0.0139], ["C", 0.3356, 0.5004, 0.0134], ["C", 0.5022, 0.8326, 0.0125], ["C", 0.5001, 0.3322, 0.0119], ["C", 0.6676, 0.6668, 0.0137], ["C", 0.8344, 0.0009, 0.0132], ["C", 0.6673, 0.1651, 0.014], ["C", 0.8324, 0.4972, 0.0124], ["C", 0.0008, 0.8335, 0.0117], ["C", 0.0014, 0.333, 0.0113], ["Si", 0.1665, 0.6661, 0.0528], ["Si", 0.3335, 0.9998, 0.0526], ["Si", 0.1667, 0.1667, 0.0528], ["Si", 0.3338, 0.5, 0.0527], ["Si", 0.5006, 0.8332, 0.0523], ["Si", 0.5001, 0.333, 0.0521], ["Si", 0.6666, 0.6667, 0.0527], ["Si", 0.8332, 0.0002, 0.0525], ["Si", 0.6668, 0.1664, 0.0527], ["Si", 0.8329, 0.499, 0.0522], ["Si", 0.0001, 0.8335, 0.0521], ["Si", 0.0, 0.3332, 0.0519], ["C", 0.1667, 0.5, 0.0656], ["C", 0.3333, 0.8333, 0.0656], ["C", 0.1667, 1.0, 0.0656], ["C", 0.3333, 0.3333, 0.0656], ["C", 0.5, 0.6667, 0.0656], ["C", 0.5, 0.1667, 0.0656], ["C", 0.6667, 0.5, 0.0656], ["C", 0.8333, 0.8333, 0.0656], ["C", 0.6667, 1.0, 0.0656], ["C", 0.8333, 0.3333, 0.0656], ["C", 0.0, 0.6667, 0.0656], ["C", 0.0, 0.1667, 0.0656], ["Si", 0.1667, 0.5, 0.1051], ["Si", 0.3333, 0.8333, 0.1051], ["Si", 0.1667, 1.0, 0.1051], ["Si", 0.3333, 0.3333, 0.1051], ["Si", 0.5, 0.6667, 0.1051], ["Si", 0.5, 0.1667, 0.1051], ["Si", 0.6667, 0.5, 0.1051], ["Si", 0.8333, 0.8333, 0.1051], ["Si", 0.6667, 1.0, 0.1051], ["Si", 0.8333, 0.3333, 0.1051], ["Si", 0.0, 0.6667, 0.1051], ["Si", 0.0, 0.1667, 0.1051], ["C", 0.1667, 0.6667, 0.1183], ["C", 0.3333, 0.0, 0.1183], ["C", 0.1667, 0.1667, 0.1183], ["C", 0.3333, 0.5, 0.1183], ["C", 0.5, 0.8333, 0.1183], ["C", 0.5, 0.3333, 0.1183], ["C", 0.6667, 0.6667, 0.1183], ["C", 0.8333, 0.0, 0.1183], ["C", 0.6667, 0.1667, 0.1183], ["C", 0.8333, 0.5, 0.1183], ["C", 0.0, 0.8333, 0.1183], ["C", 0.0, 0.3333, 0.1183], ["Si", 0.1667, 0.6667, 0.1577], ["Si", 0.3333, 0.0, 0.1577], ["Si", 0.1667, 0.1667, 0.1577], ["Si", 0.3333, 0.5, 0.1577], ["Si", 0.5, 0.8333, 0.1577], ["Si", 0.5, 0.3333, 0.1577], ["Si", 0.6667, 0.6667, 0.1577], ["Si", 0.8333, 0.0, 0.1577], ["Si", 0.6667, 0.1667, 0.1577], ["Si", 0.8333, 0.5, 0.1577], ["Si", 0.0, 0.8333, 0.1577], ["Si", 0.0, 0.3333, 0.1577], ["C", 1.0, 0.5, 0.1707], ["C", 0.1667, 0.8333, 0.1707], ["C", 0.0, 0.0, 0.1707], ["C", 0.1667, 0.3333, 0.1707], ["C", 0.3333, 0.6667, 0.1707], ["C", 0.3333, 0.1667, 0.1707], ["C", 0.5, 0.5, 0.1707], ["C", 0.6667, 0.8333, 0.1707], ["C", 0.5, 1.0, 0.1707], ["C", 0.6667, 0.3333, 0.1707], ["C", 0.8333, 0.6667, 0.1707], ["C", 0.8333, 0.1667, 0.1707], ["Si", 1.0, 0.5, 0.2102], ["Si", 0.1667, 0.8333, 0.2102], ["Si", 0.0, 0.0, 0.2102], ["Si", 0.1667, 0.3333, 0.2102], ["Si", 0.3333, 0.6667, 0.2102], ["Si", 0.3333, 0.1667, 0.2102], ["Si", 0.5, 0.5, 0.2102], ["Si", 0.6667, 0.8333, 0.2102], ["Si", 0.5, 1.0, 0.2102], ["Si", 0.6667, 0.3333, 0.2102], ["Si", 0.8333, 0.6667, 0.2102], ["Si", 0.8333, 0.1667, 0.2102], ["C", 0.1667, 0.6667, 0.2234], ["C", 0.3333, 0.0, 0.2234], ["C", 0.1667, 0.1667, 0.2234], ["C", 0.3333, 0.5, 0.2234], ["C", 0.5, 0.8333, 0.2234], ["C", 0.5, 0.3333, 0.2234], ["C", 0.6667, 0.6667, 0.2234], ["C", 0.8333, 0.0, 0.2234], ["C", 0.6667, 0.1667, 0.2234], ["C", 0.8333, 0.5, 0.2234], ["C", 0.0, 0.8333, 0.2234], ["C", 0.0, 0.3333, 0.2234], ["H", 0.1667, 0.6667, 0.2457], ["H", 0.3333, 0.0, 0.2457], ["H", 0.1667, 0.1667, 0.2457], ["H", 0.3333, 0.5, 0.2457], ["H", 0.5, 0.8333, 0.2457], ["H", 0.5, 0.3333, 0.2457], ["H", 0.6667, 0.6667, 0.2457], ["H", 0.8333, 0.0, 0.2457], ["H", 0.6667, 0.1667, 0.2457], ["H", 0.8333, 0.5, 0.2457], ["H", 0.0, 0.8333, 0.2457], ["H", 0.0, 0.3333, 0.2457], ["O", 0.8433, 0.8495, 0.9236], ["O", 0.0818, 0.0848, 0.8677], ["O", 0.9915, 0.5014, 0.606], ["O", 0.9827, 0.1738, 0.658], ["Nb", 0.64, 0.1508, 0.939], ["O", 0.5022, 0.5004, 0.6066], ["O", 0.511, 0.2191, 0.6503], ["O", 0.2929, 0.2963, 0.7689], ["Nb", 0.343, 0.4879, 0.9371], ["Nb", 0.8902, 0.0677, 0.6934], ["Nb", 0.3613, 0.9127, 0.8889], ["O", 0.5932, 0.8581, 0.7741], ["O", 0.1763, 0.3972, 0.8681], ["Ga", 0.5189, 0.6873, 0.7924], ["Nb", 0.493, 0.8234, 0.6761], ["O", 0.3314, 0.0118, 0.8621], ["O", 0.9997, 0.9647, 0.8075], ["O", 0.5143, 0.0315, 0.6045], ["O", 0.1976, 0.7538, 0.9101], ["O", 0.0845, 0.0756, 0.7046], ["O", 0.1448, 0.9906, 0.6547], ["O", 0.6928, 0.838, 0.9656], ["O", 0.7121, 0.5553, 0.9115], ["O", 0.8213, 0.9042, 0.7278], ["Ga", 0.1651, 0.1303, 0.6262], ["O", 0.6601, 0.3015, 0.9657], ["O", 0.0095, 0.1458, 0.9182], ["O", 0.8908, 0.7474, 0.7619], ["O", 0.8217, 0.6555, 0.6065], ["O", 0.5074, 0.0049, 0.9666], ["O", 0.5084, 0.519, 0.9657], ["O", 0.5103, 0.6395, 0.9213], ["Nb", 0.9697, 0.9154, 0.8868], ["O", 0.1281, 0.4924, 0.6486], ["O", 0.8226, 0.183, 0.6066], ["O", 0.4769, 0.773, 0.7134], ["O", 0.6648, 0.512, 0.6476], ["O", 0.6301, 0.1729, 0.8356], ["O", 0.1992, 0.338, 0.966], ["Nb", 0.1329, 0.8256, 0.6709], ["O", 0.5184, 0.3358, 0.8671], ["O", 0.5849, 0.3601, 0.7602], ["Ga", 0.83, 0.5098, 0.6303], ["Ga", 0.9973, 0.628, 0.8515], ["O", 0.7047, 0.2876, 0.9115], ["O", 0.197, 0.515, 0.9231], ["O", 0.8449, 0.4567, 0.8645], ["Nb", 0.9948, 0.3206, 0.6344], ["O", 0.708, 0.0284, 0.9196], ["O", 0.6681, 0.3425, 0.6054], ["O", 0.6777, 0.821, 0.6061], ["Nb", 0.1692, 0.6603, 0.9441], ["O", 0.1444, 0.9893, 0.9162], ["O", 0.1717, 0.8143, 0.6075], ["Ga", 0.8391, 0.0103, 0.9436], ["O", 0.3495, 0.5806, 0.8111], ["O", 0.8535, 0.1768, 0.8686], ["O", 0.3125, 0.0154, 0.6941], ["Nb", 0.1788, 0.4791, 0.8335], ["O", 0.7941, 0.8889, 0.8729], ["Ga", 0.0381, 0.2223, 0.8806], ["Nb", 0.9957, 0.8943, 0.7348], ["O", 0.0058, 0.0302, 0.9661], ["O", 0.8274, 0.8193, 0.6575], ["O", 0.0477, 0.7972, 0.7071], ["O", 0.3254, 0.6561, 0.966], ["O", 0.8223, 0.3342, 0.6472], ["O", 0.6983, 0.941, 0.6852], ["Nb", 0.1781, 0.1404, 0.938], ["O", 0.2954, 0.2714, 0.6528], ["O", 0.3378, 0.1545, 0.8152], ["O", 0.3357, 0.1889, 0.6052], ["O", 0.8123, 0.6522, 0.9663], ["O", 0.3138, 0.3179, 0.9193], ["Nb", 0.8713, 0.7691, 0.8008], ["O", 0.5219, 0.693, 0.6566], ["O", 0.8138, 0.1523, 0.9652], ["O", 0.1311, 0.3084, 0.6066], ["Ga", 0.1812, 0.6631, 0.6262], ["O", 0.0075, 0.5166, 0.9647], ["Nb", 0.2763, 0.159, 0.6871], ["O", 0.2873, 0.783, 0.663], ["Ga", 0.6157, 0.8036, 0.74], ["O", 0.8876, 0.2016, 0.7121], ["O", 0.984, 0.3936, 0.8231], ["O", 0.1268, 0.0201, 0.7588], ["Ga", 0.482, 0.3542, 0.6306], ["O", 0.3066, 0.1464, 0.9664], ["Ga", 0.707, 0.9948, 0.8808], ["Nb", 0.1862, 0.1519, 0.7979], ["O", 0.0097, 0.0083, 0.6062], ["O", 0.4578, 0.0467, 0.9163], ["Ga", 0.8152, 0.2924, 0.8436], ["O", 0.5667, 0.0095, 0.6572], ["O", 0.1531, 0.2781, 0.8163], ["O", 0.1782, 0.8143, 0.9664], ["O", 0.6804, 0.6981, 0.8099], ["Ga", 0.471, 0.1865, 0.8437], ["Nb", 0.6279, 0.1611, 0.6332], ["Nb", 0.4591, 0.3992, 0.7475], ["O", 0.3255, 0.6615, 0.6063], ["Ga", 0.6813, 0.4078, 0.8866], ["O", 0.1748, 0.6443, 0.8491], ["Nb", 0.6895, 0.7021, 0.6353], ["Nb", 0.6948, 0.6673, 0.9375], ["O", 0.3986, 0.3152, 0.7102], ["O", 0.5107, 0.8897, 0.8759], ["O", 0.5342, 0.6048, 0.7543], ["O", 0.9924, 0.7714, 0.8721], ["O", 0.998, 0.6617, 0.6521], ["O", 0.9393, 0.6631, 0.8177]]}, "definitions": "The barrier for holes is the channel's valence edge less the insulator's, and that for electrons is the insulator's conduction edge less the channel's. By our own rule, the glass's valence edge passes over one filled level for every 20 anions, which in oxides usually puts it 0.2 to 0.7 eV under the highest, and with nitrogen can put it further. Its conduction edge passes over up to as many empty levels that are spread over fewer than ten atoms.", "run_times": ["r²SCAN and HSE06 on the channel's crystal (8 atoms): 8 s on 16 vCPUs (Intel Xeon).", "melt, quench and vibrations of the glass with PET-MAD, 6 runs (105 atoms): 1,709 to 2,204 s each on 4 vCPUs (AMD EPYC, Intel Xeon).", "r²SCAN relaxation of the glass in the DFT code, 6 runs (105 atoms): 209 to 713 s each on 16 vCPUs (AMD EPYC).", "levels of the glass in the DFT code, once with HSE06 and twice with dielectric-dependent PBE0, 6 runs (105 atoms): 362 to 730 s each on 16 vCPUs (AMD EPYC, Intel Xeon).", "melt and quench of the insulator on the channel with PET-MAD, 10 runs (279 atoms): 1,047 to 1,952 s each on 16 vCPUs (AMD EPYC, Intel Xeon).", "r²SCAN relaxation of the stack in the DFT code, 10 runs (375 atoms): 314 to 676 s each on 16 vCPUs (AMD EPYC, Intel Xeon)."]}